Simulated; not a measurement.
{"formula": "IrZnBi", "space_group": "I4/mmm", "property": "Bader charges", "method": {"name": "r²SCAN, with Bader's analysis of the density", "program": "our DFT code", "known_error": "In our tests on over 100 crystals, our DFT code's and VASP's mean charges of an element differed by 0.01 e in the median, and by about 0.3 e at most, in perchlorates, where our DFT code's match a calculation with all the electrons."}, "notes": ["A Bader charge is not an oxidation state: in a salt it's usually smaller, and in an alloy it also counts how the atoms share the space.", "Our own script averages the atoms' charges, and gives any maximum of the density on a bond between two like atoms of a non-metal or metalloid to those atoms.", "Electrons between the atoms, as in an electride, count as an atom's unless the density has a maximum there.", "The values leave out spin–orbit coupling."], "values": {"mean_charges_e": {"Ir": -0.93, "Zn": 0.45, "Bi": 0.48}, "mean_basin_volumes_Å3": {"Ir": 21.3, "Zn": 12.3, "Bi": 23.1}}, "structure": {"cell": {"a": 4.048, "c": 13.86}, "sites": [["Ir", "4e", 0, 0, 0.112], ["Zn", "4c", 0, 0.5, 0], ["Bi", "4e", 0, 0, 0.3205]], "relaxed_in": "r²SCAN", "starting_structure": "a calculated one from the Alexandria database"}, "ground_state": {"method": "r²SCAN", "program": "our DFT code", "energy_above_hull_meV_per_atom": 137, "magnetic_order": "none"}, "run_times": {"this_property": ["Our DFT code, r²SCAN single point with Bader charges (6 atoms, 800 k-points): 37 s on 4 vCPUs (Intel Xeon)."]}}